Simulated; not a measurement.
{"formula": "TiNb10", "space_group": "C2/m", "property": "relaxed structure and formation energy", "method": {"name": "r²SCAN", "program": "dft", "known_error": "On alloys and other crystals with few anions or none in our tests, it missed measured formation enthalpies by 0.05 eV per atom and volumes by 1.5% on average. Its competing phases and elements may have used one too. Put on one zero, their energies agreed within 0.13 meV per atom in nine of ten, but about one magnetic run in fifty ended in another state."}, "notes": ["A learned potential took the relaxation's first steps, and DFT finished it. No distortion of lower symmetry was looked for, except any that an order of spins or orbitals brings, so the crystal may be unstable against one.", "The hull is built from a list of measured and predicted phases of these elements, in the same method. Most of those were relaxed by a learned potential and then loosely by DFT, which in a few left the potential's cell as it was.", "In our tests the cohesive energies of 22 transition metals missed by 0.4 eV per atom on average, and a compound carries its elements' errors in proportion.", "The states at the Fermi level are averaged over about 0.1 eV.", "A label such as Nb1 counts that element's sites, in the structure's order.", "The formation energy is relative to ω-Ti (lower in r²SCAN than its usual form) and bcc Nb.", "Our list of phases has no other structure of this formula, so none was compared."], "values": {"formation_energy_eV_per_atom": 0.012, "energy_above_hull_meV_per_atom": 12, "cohesive_energy_eV_per_atom": 6.26, "band_gap_eV": 0.0, "states_at_fermi_level_per_eV_per_atom": 1.44, "unenhanced_sommerfeld_coefficient_mJ_per_K2_per_mol_of_atoms": 3.4, "density_g_per_cm3": 8.22, "volume_Å3_per_atom": 17.94, "magnetic_order": "none", "dimensions_of_bonding": 3, "is_polar": false, "nearest_neighbours_Å": {"Nb–Nb": 2.79, "Ti–Nb": 2.85}, "neighbours": {"Ti": "14 Nb (2 at 2.85, 6 at 2.87 and 6 at 3.27 Å)", "Nb1": "13 Nb (7 at 2.80 to 2.88 and 6 at 3.26 to 3.32 Å) and 1 Ti at 2.85 Å", "Nb2": "13 Nb (7 at 2.79 to 2.88 and 6 at 3.28 to 3.32 Å) and 1 Ti at 2.87 Å", "Nb3": "13 Nb (8 at 2.79 to 2.92 and 5 at 3.28 to 3.33 Å) and 1 Ti at 3.27 Å", "Nb4": "12 Nb (6 at 2.81 to 2.88 and 6 at 3.26 to 3.32 Å) and 2 Ti at 2.87 Å", "Nb5": "12 Nb (8 at 2.81 to 2.92 and 4 at 3.32 Å) and 2 Ti at 3.27 Å"}, "lowest_mixture_of_other_formulas": [{"formula": "Nb", "share_of_atoms": 0.909}, {"formula": "Ti", "share_of_atoms": 0.091}], "energy_above_that_mixture_meV_per_atom": 12}, "structure": {"cell": {"a": 13.696, "b": 4.682, "c": 7.126, "beta": 120.28}, "sites": [["Ti", "2a", 0, 0, 0], ["Nb", "4i", 0.093, 0, 0.4591], ["Nb", "4i", 0.1812, 0, 0.9088], ["Nb", "4i", 0.2703, 0, 0.3574], ["Nb", "4i", 0.3628, 0, 0.8165], ["Nb", "4i", 0.4565, 0, 0.2695]], "relaxed_in": "r²SCAN", "before_relaxation": {"source": "a guess, made by putting other elements into another crystal's structure, and relaxing or resizing it with learned potentials", "space_group": "C2/m", "cell": {"a": 13.605, "b": 4.698, "c": 7.187, "beta": 119.68}, "sites": [["Ti", "2a", 0, 0, 0], ["Nb", "4i", 0.0914, 0, 0.4574], ["Nb", "4i", 0.1826, 0, 0.9087], ["Nb", "4i", 0.2713, 0, 0.3611], ["Nb", "4i", 0.3621, 0, 0.815], ["Nb", "4i", 0.4551, 0, 0.269]]}}, "notes_on_the_results": {"notes": ["The relaxed crystal is itself among the listed phases, one built by analogy with a form of TiTa₂Nb₈.", "No lower state came from starting with parallel or opposed spins."]}, "run_times": {"relaxation_and_ground_state": ["The learned potential PET-MAD, first guess at the structure, which DFT may not use (11 atoms): 11 s on 4 vCPUs (Intel Xeon).", "r²SCAN single point, 6 runs (11 atoms): from 10 s (240 k-points, light settings) to 21 s (50 k-points, spin-polarised) on 4 vCPUs (AMD EPYC), summing to 89 s.", "r²SCAN single point, 17 runs: from 8 s (11 atoms, 200 k-points, spin-polarised, light settings) to 47 s (22 atoms, 120 k-points, spin-polarised, light settings) on 16 vCPUs (AMD EPYC), summing to 5.0 min.", "r²SCAN relaxation (11 atoms, 192 k-points, 7 steps): 17 s on 16 vCPUs (AMD EPYC).", "r²SCAN single point with band energies (11 atoms, 240 k-points, bands at 296 k-points): 19 s on 16 vCPUs (AMD EPYC).", "Together these used 96 vCPU-minutes."]}}